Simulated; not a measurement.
{"series": "Permittivity and gap: rutile TiO₂, as a (100) film strained towards the lattice of RhO₂", "what_changes": "the share of the misfit", "about": "These values are gathered from the members' own records, and the series may have further members that aren't given here. A pair of members is compared in the methods that have both. The methods disagree on it if two put it in opposite orders, each by more than any stated margin, and it's otherwise too close to tell if one is within that margin. Signs are counted likewise. A percentage is null where the mean size is within the margin. Agreement between methods doesn't show that they're right.", "quantities": [{"quantity": "1000 over the static permittivity normal to the film", "methods_and_checks": ["DFT in VASP at 0 K, in small ordered cells, from structures that the learned potential PET-MAD proposed. Each functional has its own relaxations. A ferroelectric cell's permittivity is that of one frozen domain. So a dopant or strain that makes it more polar can lower it here, and yet raise it at room temperature, by bringing the Curie point nearer. No such permittivity has a check against measurements. Of the checks against measurements that bear on such cells, r²SCAN+rVV10 passed 1 and missed 3, as the members' records say. Undoped rutile TiO₂ is much too soft here. Its permittivity in r²SCAN+rVV10 is about 270 along a and 440 along c, against a measured 90 and 167 at room temperature, and 115 and 251 at 4 K (Samara and Peercy). So it probably turns polar too readily with strain or dopants. In PBEsol even the stress-free crystal distorts, by its vibration at (½, ½, ¼), which the real one doesn't."], "agreement": {"margin": 0.3, "all methods": {"on_each_pair's_order": {"agree": 4, "disagree": 2}}, "PBEsol against r²SCAN+rVV10": {"on_each_pair's_order": {"agree": 4, "disagree": 1, "too_close_to_tell": 1}, "mean_difference": 1.08, "mean_absolute_difference_as_percent_of_the_mean_size": 30.8}}}, {"quantity": "1000 over the mean static permittivity"}, {"quantity": "the permittivity between fields of ±1 MV/cm normal to the film", "methods_and_checks": ["DFT in VASP at 0 K, in small ordered cells, from structures that the learned potential PET-MAD proposed. Each functional has its own relaxations. Of the checks against measurements that bear on such cells, r²SCAN+rVV10 passed none and missed 1, as the members' records say."], "agreement": {"margin": 7.3, "all methods": {"on_each_pair's_order": {"agree": 6, "disagree": 0}}, "PBEsol against r²SCAN+rVV10": {"on_each_pair's_order": {"agree": 6, "disagree": 0}, "mean_difference": 36.2, "mean_absolute_difference_as_percent_of_the_mean_size": 24.8}}}, {"quantity": "the gap, in eV", "methods_and_checks": ["DFT in VASP at 0 K, in small ordered cells, from structures that the learned potential PET-MAD proposed. Each functional has its own relaxations, but for the hybrids and any G₀W₀, which are on the r²SCAN+rVV10 structures. Of the checks against measurements that bear on such cells, HSE06 passed 1 and missed none, as the members' records say."], "agreement": {"margin": 0.02, "all methods": {"on_each_pair's_order": {"agree": 3, "disagree": 2, "too_close_to_tell": 1}}, "PBEsol against r²SCAN+rVV10": {"on_each_pair's_order": {"agree": 4, "disagree": 0, "too_close_to_tell": 2}, "mean_difference": -0.307, "mean_absolute_difference_as_percent_of_the_mean_size": 13.7}, "HSE06 against r²SCAN+rVV10": {"on_each_pair's_order": {"agree": 4, "disagree": 0, "too_close_to_tell": 2}, "mean_difference": 1.19, "mean_absolute_difference_as_percent_of_the_mean_size": 52.9}, "dielectric-dependent hybrid against r²SCAN+rVV10": {"on_each_pair's_order": {"agree": 3, "disagree": 0, "too_close_to_tell": 3}, "mean_difference": 0.783, "mean_absolute_difference_as_percent_of_the_mean_size": 34.8}}}]}